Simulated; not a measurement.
{"formula": "Cr3C", "space_group": "Pnma", "property": "a calculation that gave no result", "of": {"calculation": "the phonons' Boltzmann equation", "settings": {"functional": "r2SCAN", "temperature": 300, "grain": 100}}, "method": {"name": "the phonons' Boltzmann equation, for the crystal as relaxed in r²SCAN", "program": "dft"}, "notes": ["The remaining notes are on the crystal's structure and ground state.", "r²SCAN puts the magnetic metals Cr, Fe and Co too low in energy beside many of their compounds, so one that has been made can seem unstable, most of all where that element is among its competing phases.", "r²SCAN can give a metal moments that are too large, or that the real one lacks, and can choose the wrong order."], "structure": {"cell": {"a": 5.195, "b": 6.581, "c": 4.56}, "sites": [["Cr", "4c", 0.0272, 0.25, 0.1538], ["Cr", "8d", 0.1764, 0.0571, 0.6594], ["C", "4c", 0.3744, 0.25, 0.9326]], "relaxed_in": "r²SCAN", "starting_structure": "a calculated one from the Materials Project"}, "ground_state": {"method": "r²SCAN", "program": "dft", "energy_above_hull_meV_per_atom": 113, "magnetic_order": "ferrimagnetic"}, "notes_on_the_results": {"notes": ["The conductivity isn't settled, since in 1 of the first 2 pairs of displaced supercells the electrons settled with other magnetic moments than the crystal's at rest. The supercells have other k-points and another smearing than the ground state, which can change a metal's moments too."]}, "run_times": {"this_calculation": ["Drawing of randomly displaced supercells: 2 s on 4 vCPUs (AMD EPYC).", "r²SCAN single point, 4 runs (spin-polarised): from 1.9 min (48 atoms, 48 k-points) to 4.0 min (80 atoms, 3×3×3 k-mesh) on 16 vCPUs (AMD EPYC), summing to 12 min.", "Together these used 3.3 vCPU-hours."]}}